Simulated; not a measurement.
{"formula": "La2NBr2F", "space_group": "Ibam", "property": "point defect", "of": {"defect": "interstitial H"}, "method": {"name": "r²SCAN supercell at one k-point, searched from several starting structures in PBEsol, relaxed in VASP, given its energies by single points in our DFT code, corrected for its size, and set against HSE06's band edges", "program": "VASP 6.6.1 for the supercells' structures, with our DFT code for their energies, our DFT code for the band edges and the permittivity, and pydefect 0.10.1 for the correction", "known_error": "Hydrogen's levels were 0.07 eV from measured ones on average in eight semiconductors, though in wide gaps it came out deep where a shallow state is also seen; formation energies were 0.5 eV off for Schottky and Frenkel pairs, nearly all in halides, and a like calculation of neutral oxygen vacancies was 0.8 eV off. All those tests but the oxygen vacancies' had VASP's energies for the supercells, and not our DFT code's. The cells weren't relaxed again in our DFT code, which would usually change the energies only slightly."}, "notes": ["Charges from +1 to −1 were calculated, in a supercell of 60 atoms whose images lie 12.0 Å apart. There, at one mean-value k-point, away from Γ, VASP relaxed 13 defect structures with PBEsol, and then, with r²SCAN, the best at each charge that the defect held. A relaxation stops, often at its first step in the second functional, once it is predicted to gain under 4 meV more in the first or 8 meV in the second, and that gain is counted. One that runs out of steps may have up to 50 meV left. The size correction (after Kumagai and Oba) uses a static permittivity of 12.2 to 18.1 by axis.", "Only its likeliest places were calculated, so a lower one may have been missed. Only the nearest neighbours are listed, so longer bonds may be left out. HSE06 often makes so wide a gap too narrow, by a few tenths of an eV or, in the widest, by over 2 eV, so levels may lie further from one edge or both than is given, and one just inside the true gap may be missed. The edges' error also passes into the formation energies of charged states, and of those with a shallow or localised carrier.", "The remaining notes are on the crystal's structure and ground state.", "The gap of a halide in r²SCAN is typically 25 to 35% too narrow, by our tests."], "caution": "Some of these results are doubtful; see the notes after them.", "values": {"host_band_gap_eV": 3.76, "stable_charges": [1, -1], "transition_levels": [{"charges": "+1/-1", "above_valence_band_eV": 2.83, "below_conduction_band_eV": 0.93}], "formation_energy_with_fermi_level_at_valence_band_top_eV": {"+1": -1.18, "-1": 4.48}, "formation_energy_with_fermi_level_in_mid_gap_eV": 0.7, "growth_for_these_energies": {"favours_the_defect": "most", "chemical_potentials_from_elements_at_0_K_eV": {"H": -0.71}, "in_equilibrium_with": ["H₂ gas at 1000 K and 1 bar"]}}, "structure": {"cell": {"a": 6.016, "b": 14.862, "c": 5.983}, "sites": [["La", "8j", 0.2154, 0.0838, 0], ["N", "4a", 0, 0, 0.25], ["Br", "8j", 0.2323, 0.3193, 0], ["F", "4b", 0.5, 0, 0.25]], "relaxed_in": "r²SCAN", "starting_structure": "a calculated one, made by putting other elements into a structure from the Materials Project or the Crystallography Open Database and relaxing it with the learned potential PET-OMat"}, "ground_state": {"method": "r²SCAN", "program": "our DFT code", "energy_above_hull_meV_per_atom": 0, "magnetic_order": "none"}, "notes_on_the_results": {"notes": ["Aligned by the mean electrostatic potential, HSE06's valence-band top lies 0.42 eV below r²SCAN's, and its conduction-band bottom 0.27 eV above r²SCAN's, whose gap is 3.07 eV with the supercell's settings. Unless it is said below, a deep level stays put while those edges move, so its depth changes by that edge's shift.", "The formation energies and levels are from single points in our DFT code with r²SCAN, at the same k-point, on the structures that VASP relaxed: the perfect cell's and the defect's at charges of +1, 0 and −1, and also as the trapped electron distorts it. The elements' energies are our DFT code's too, as the chemical potentials are. The structures, the spins and the orbitals that decide which states count are VASP's. So are r²SCAN's own gap and band edges above.", "The level (+1/−1) takes more than one electron at once (negative U), and there the charge 0 lies 0.60 eV higher with its electron self-trapped (and its self-interaction taken out).", "At a charge of +1, it has 1 N at 1.03 Å. At a charge of −1, it has 2 La at 2.15 Å, 1 N at 2.50 Å and 2 Br at 2.59 Å.", "Much of the conduction-band bottom lies on La, whose 4f levels r²SCAN misplaces, so the defect's levels are less sure than usual.", "These further numbers aren't settled. The distortion that traps the electron costs 0.92 eV, so that its light would peak at 2.52 eV.", "With the Fermi level at the valence-band top, the formation energy is 2.25 eV at a charge of 0. By these runs that charge is never stable.", "H₂ is taken as no richer than at 1000 K and 1 bar, and all else is at 0 K. Steam and hydrogen's other gaseous compounds are counted only as solids at 0 K, so in a crystal that hydrogen reduces easily the true formation energy is higher. With the Fermi level less than 1.18 eV above the valence-band top its energy is below zero, so it would form until it had pushed the Fermi level back."]}, "run_times": {"this_property": ["Our DFT code, r²SCAN single point (12 atoms, 32 k-points): 9 s on 4 vCPUs (Intel Xeon).", "Our DFT code, HSE06 single point with band energies (12 atoms, 32 k-points, bands at 1 k-point): 82 s on 16 vCPUs (Intel Xeon).", "Our DFT code, r²SCAN single point with band energies (12 atoms, 64 k-points, bands at 4 k-points): 17 s on 4 vCPUs (Intel Xeon).", "Our DFT code, r²SCAN DFPT Γ-point phonons, permittivity and Born charges with their ground state (12 atoms, 32 k-points, further k-points of its own for the field's response): 37 s on 16 vCPUs (Intel Xeon).", "pydefect, finite-size charge corrections, 20 runs: 2 to 4 s each on 4 vCPUs (AMD EPYC), summing to 54 s.", "Our DFT code, r²SCAN single point, 5 runs (1 k-point): from 30 s (61 atoms, charged cell) to 63 s (61 atoms, spin-polarised) on 4 vCPUs (Intel Xeon), summing to 3.7 min.", "Our DFT code, r²SCAN single point with band energies (12 atoms, 64 k-points, bands at 15 k-points): 17 s on 4 vCPUs (Intel Xeon).", "Its runs, timed or not, include those on the perfect crystal, and any on an element, but not those behind its hull of competing phases."]}}